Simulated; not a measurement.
{"formula": "Zr3Sn2Se8", "space_group": "C2/m", "property": "point defect", "of": {"defect": "interstitial Se"}, "method": {"name": "r²SCAN+rVV10 supercell at one k-point, searched from several starting structures in PBEsol, corrected for its size, and set against HSE06's band edges", "program": "VASP 6.6.1, with our DFT code for the band edges and the permittivity, and pydefect 0.10.1 for the correction"}, "notes": ["Charges from 0 to −2 were calculated, in a supercell of 52 atoms whose images lie 10.2 Å apart. There, at one mean-value k-point, away from Γ, VASP relaxed ten defect structures with PBEsol, and then, with r²SCAN+rVV10, the best at each charge that the defect held. A relaxation stops, often at its first step in the second functional, once it is predicted to gain under 4 meV more in the first or 8 meV in the second, and that gain is counted. One that runs out of steps may have up to 50 meV left. The size correction (after Kumagai and Oba) uses a static permittivity of 35 to 97 by axis.", "Only its likeliest places were calculated, so a lower one may have been missed. Only the nearest neighbours are listed, so longer bonds may be left out."], "caution": "Some of these results are doubtful; see the notes after them.", "values": {"host_band_gap_eV": 0.9, "stable_charges": [0], "further_charges_may_be_stable": true, "transition_levels": [], "formation_energy_with_fermi_level_at_valence_band_top_eV": {"0": 0.65, "-2": 3.03}, "formation_energy_with_fermi_level_in_mid_gap_eV": 0.65, "growth_for_these_energies": {"favours_the_defect": "most", "chemical_potentials_from_elements_at_0_K_eV": {"Se": -0.36}, "in_equilibrium_with": ["the phases into which the crystal would decompose, in its place", "solid ZrSe₂ from the Materials Project", "solid ZrSnSe₃ (structure by analogy)", "solid SnSe₂ from the Materials Project"]}, "opposite_growth": {"chemical_potentials_from_elements_at_0_K_eV": {"Se": -0.97}, "in_equilibrium_with": ["the phases into which the crystal would decompose, in its place", "elemental Sn", "solid ZrSe₂ from the Materials Project", "solid ZrSnSe₃ (structure by analogy)"], "adds_to_formation_energy_eV": 0.6}}, "structure": {"cell": {"a": 14.494, "b": 7.68, "c": 6.749, "beta": 107.25}, "sites": [["Zr", "2a", 0, 0, 0], ["Zr", "4h", 0, 0.2623, 0.5], ["Sn", "4i", 0.2513, 0, 0.8341], ["Se", "4i", 0.1093, 0, 0.3982], ["Se", "4i", 0.3835, 0, 0.5614], ["Se", "8j", 0.1119, 0.2426, 0.9013]], "relaxed_in": "r²SCAN+rVV10", "starting_structure": "a calculated one from the Alexandria database"}, "ground_state": {"method": "r²SCAN+rVV10", "program": "our DFT code", "energy_above_hull_meV_per_atom": 82, "magnetic_order": "none"}, "notes_on_the_results": {"notes": ["Aligned by the mean electrostatic potential, HSE06's valence-band top lies 0.14 eV below r²SCAN+rVV10's, and its conduction-band bottom 0.17 eV above r²SCAN+rVV10's, whose gap is 0.59 eV with the supercell's settings. These values leave out spin–orbit coupling, which hardly changes the ground state's gap. Unless it is said below, a deep level stays put while those edges move, so its depth changes by that edge's shift.", "The defect is neutral at every Fermi level, with no level in the gap. No negative state was found to be stable in the gap (though the crossing (0/−2) lies only 0.29 eV inside the conduction band).", "At a charge of 0, it has 1 Se at 2.36 Å and 2 Zr at 2.69 to 2.73 Å, and one Se atom has moved 1.3 Å away from it.", "At a charge of −2 it or the atoms near it can rearrange, but the best such structure that was found misses being stable by 0.59 eV where it comes nearest: it has 3 Zr at 2.69 to 2.78 Å, 1 Sn at 2.77 Å and 3 Se at 2.97 to 3.14 Å, and one Sn atom has moved 1.2 Å away from it.", "These energies put the crystal 82 meV per atom above its competing phases of other formulas, so it is taken as level with them, which narrows the chemical potentials' range or fixes them. From its element at 0 K, whatever else that would form, it costs 0.36 eV less.", "No run was made at a positive charge, since the search stops where PBEsol shows no level of the defect's own for more holes, so such a state isn't ruled out.", "With the Fermi level at the valence-band top, the formation energy is 2.77 eV at a charge of −1. By these runs that charge is never stable, and in a larger cell the defect may not keep it.", "No growth is in equilibrium with so unstable a crystal. Its own atoms' chemical potentials are on average 0.08 eV higher than those that are used, and one element's may be many times that, which would shift the formation energies, but not the levels.", "The remaining notes are on the crystal's structure and ground state.", "At its size, the gap in r²SCAN+rVV10 is typically 20 to 40% too narrow, by our tests, and can be under half the real one."], "on_the_method": {"known_error": "This sort of defect wasn't checked systematically, but donors' levels deeper than 0.1 eV were 0.4 eV from measured ones on average, and anion vacancies' 0.6 eV; formation energies were 0.5 eV off for Schottky and Frenkel pairs, nearly all in halides, and a like calculation of neutral oxygen vacancies was 0.8 eV off."}}, "run_times": {"this_property": ["Our DFT code, r²SCAN single point, 2 runs (13 atoms): 13 s (30 k-points) and 20 s (120 k-points) on 4 vCPUs (Intel Xeon).", "Our DFT code, r²SCAN single point with band energies, 2 runs (13 atoms, 72 k-points): 12 s (bands at 37 k-points) and 16 s (bands at 117 k-points) on 16 vCPUs (AMD EPYC).", "Our DFT code, r²SCAN single point with band energies, 2 runs (13 atoms): 17 s (60 k-points, bands at 4 k-points) and 19 s (72 k-points, bands at 17 k-points) on 4 vCPUs.", "Our DFT code, HSE06 single point with band energies (13 atoms, 48 k-points, bands at 3 k-points): 7.1 min on 16 vCPUs (Intel Xeon).", "Our DFT code, r²SCAN DFPT Γ-point phonons, permittivity and Born charges with their ground state (13 atoms, 72 k-points, 252-point k-mesh for the density and further k-points of its own for the field's response): 5.4 min on 16 vCPUs (Intel Xeon).", "pydefect, finite-size charge corrections, 6 runs: 2 s each on 4 vCPUs (AMD EPYC), summing to 12 s.", "Its runs, timed or not, include those on the perfect crystal, and any on an element, but not those behind its hull of competing phases."]}}